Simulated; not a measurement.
{"formula": "VMn2Ga5", "space_group": "I4/mmm", "property": "optical response and colour of a metal", "method": {"name": "r²SCAN", "program": "dft", "known_error": "In our tests on 21 metals, its reflectance near 633 nm missed the measured one by 4 percentage points in the median, but by 19 to 28 in copper, TiN and AuAl₂, and in an earlier test by 38 in VN."}, "notes": ["The spectrum is that of independent particles, without local fields or spin–orbit coupling. The free electrons' damping isn't calculated, but taken as 0.1 eV. The transitions between bands are smeared by 0.1 eV, and their lifetimes, which would smooth peaks and dips, are left out.", "A reflectance is a flat surface's at normal incidence, and the colour is that of its mirror reflection in daylight. They and ε are means over polarisations. The film is free-standing and has that mean ε, and the sunlight is AM1.5G. The sphere is far smaller than the wavelength, and a value for a range is a mean over photon energy. The dip is the lowest clear local minimum from 390 to 750 nm, and its place is only rough.", "These are the figures of the magnetic order that is given, and can change much with that order. The plasma energy and colour can be far off if the moments are false.", "The lowest plasmon is taken as the first energy at which ε₁ rises through zero with an ε₂ under 2, or under 5 if that zero is sharp. The strongest peak of energy loss can lie far higher. Over 8 eV ε₁ often grazes zero, so the plasmon can be many eV wide, and another zero could have counted. Its energy hasn't been tested against measurement.", "The remaining notes are on the crystal's structure and ground state.", "r²SCAN can give a metal moments that are too large, or that the real one lacks, and can choose the wrong order."], "structure": {"cell": {"a": 3.897, "c": 15.225}, "sites": [["V", "2a", 0, 0, 0], ["Mn", "4e", 0, 0, 0.2423], ["Ga", "2b", 0, 0, 0.5], ["Ga", "8g", 0, 0.5, 0.1303]], "relaxed_in": "r²SCAN", "starting_structure": "a calculated one from the Alexandria database"}, "values": {"unscreened_plasma_energy_of_free_electrons_eV": 3.87, "least_unscreened_plasma_energy_over_polarisations_eV": 3.04, "polarisation_of_plasmon_and_onset": "across c", "lowest_plasmon_eV": 15.41, "interband_onset_eV": null, "reflectance_percent": {"450 nm": 52, "550 nm": 57, "633 nm": 57, "650 nm": 56}, "permittivity_at_633_nm": {"ε1": 5.7, "ε2": 30}, "dip_in_reflectance": {"wavelength_nm": 420, "reflectance_percent": 48}, "interband_ε2": {"0.5 eV": 36, "0.75 eV": 35, "1 eV": 37, "1.25 eV": 32, "1.5 eV": 32, "2 eV": 30, "3 eV": 17, "5 eV": 15}, "colour_CIELAB": {"L*": 80, "a*": -1, "b*": 5, "C*": 5}, "sunlight_absorbed_by_an_opaque_piece_percent": 42, "daylight_through_a_10_nm_film_percent": 17, "width_of_hyperbolic_range_eV": 0.0, "absorption_of_a_small_sphere_in_water_um2_per_um3": {"400 to 700 nm": 12, "700 to 1350 nm": 4.1}, "mean_interband_ε2_from_800_to_2500_nm": 35}, "ground_state": {"method": "r²SCAN", "program": "dft", "energy_above_hull_meV_per_atom": 81, "magnetic_order": "ferrimagnetic"}, "notes_on_the_results": {"notes": ["The free electrons' plasma energy is 3.87 eV (4.2 across c and 3.0 along c). The plasmon is given for light polarised across c, where the crystal conducts best. That polarisation's ε₁ first rises through zero at 0.76 eV, but with an ε₂ of 40 that is too damped to count as a plasmon. The lowest zero that is sharp, or has little loss, is the plasmon at 15.41 eV.", "For light polarised across c, the ε₂ of the transitions between bands is already over 1 at 0.3 eV, the lowest energy that is looked at, so no onset is given. A clear window, in which it stays under 1 just above the plasmon, is looked for only where the plasmon lies under 5 eV.", "At 633 nm, depending on the polarisation, it reflects 56% across c and 59% along c, a contrast of 3 points.", "The absorption of a small sphere of it in water has no strong, clear peak between 0.5 and 5 eV, but rises to 36 μm² per μm³ by 5 eV. The sphere's plasmon needs ε₁ near −3.5 and a small ε₂.", "From 3.16 eV to 4.42 eV, ε₁ is negative for one polarisation and positive for another, and that is the widest of several such stretches. But to count as hyperbolic it has to be larger in size than ε₂ in both, and no such range is 0.05 eV wide. Within that stretch it comes nearest at 4.17 eV, where ε is 2.1 + 15i across c and −1.6 + 11i along c."]}, "run_times": {"this_property": ["r²SCAN single point with independent-particle optics (8 atoms, 800 k-points, 400-point k-mesh for the optics, 109 bands, k·p interpolation between the k-points, spin-polarised): 2.6 min on 4 vCPUs (Intel Xeon)."]}}